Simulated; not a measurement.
{"formula": "La3GdO4Cl4", "space_group": "Pmm2", "property": "band gap", "method": {"name": "HSE06, without phonons or spin–orbit coupling", "program": "dft", "known_error": "In our tests on crystals other than halides to which it gave 4 to 6 eV, HSE06 missed 14 measured band gaps by 0.4 eV on average, nearly always too narrow, and 28 edges of absorption by as much, either way."}, "notes": ["Whether the gap is direct is judged in the zone of the magnetic cell, which is twice as large as the crystal's primitive cell and folds its bands.", "HSE06 with spin–orbit coupling isn't set up here for magnets.", "The remaining notes are on the crystal's structure and ground state.", "r²SCAN can choose the wrong magnetic order, or give one to a crystal that really has none."], "caution": "The crystal's structure or ground state is in some doubt; see the notes after the results.", "values": {"band_gap_eV": 5.75, "gap_type": "direct", "least_direct_gap_eV": 5.75, "band_gap_with_spin_orbit_eV": null}, "structure": {"cell": {"a": 4.074, "b": 8.146, "c": 6.911}, "sites": [["La", "1a", 0, 0, 0], ["La", "2h", 0.5, 0.2521, 0.3539], ["Gd", "1b", 0, 0.5, 0.0157], ["O", "1c", 0.5, 0, 0.1777], ["O", "1d", 0.5, 0.5, 0.1731], ["O", "2g", 0, 0.256, 0.1757], ["Cl", "1a", 0, 0, 0.5461], ["Cl", "1b", 0, 0.5, 0.553], ["Cl", "2h", 0.5, 0.2553, 0.8123]], "relaxed_in": "r²SCAN", "starting_structure": "a calculated one from the Materials Project"}, "ground_state": {"method": "r²SCAN", "program": "dft", "energy_above_hull_meV_per_atom": 7, "band_gap_eV": 4.51, "magnetic_order": "antiferromagnetic", "kind_of_order_is_decided_in_this_method": false}, "notes_on_the_results": {"notes": ["The remaining notes are on the crystal's structure and ground state.", "The magnetic order is undecided, since the lowest states are too close to rank with confidence.", "The gap depends on the order: in r²SCAN and on the same k-points, another state, with a net moment of 7.0 μB per formula unit, has a gap that is 0.11 eV narrower."]}, "run_times": {"this_property": ["HSE06 single point with band energies (24 atoms, 3×3×3 k-mesh, bands at 10 k-points, spin-polarised): 2.3 min on 16 vCPUs (AMD EPYC)."]}}